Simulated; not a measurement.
{"formula": "Hg3S2F2", "space_group": "I2_13", "property": "spin–orbit splittings at the band edges", "method": {"name": "r²SCAN with spin–orbit coupling", "program": "dft", "known_error": "In our tests on 11 semiconductors with no atom heavier than tellurium, r²SCAN's split-off energies were typically 5% under the measured ones (in Carrier and Wei, arXiv:cond-mat/0403409), while its gaps are usually too narrow, and its spin splittings have had only one test against measurement (Sakano et al., arXiv:1205.3005)."}, "notes": ["The bands, and so the gap, were made self-consistent with spin–orbit coupling, with no atom moved.", "Coordinates of k are in the reciprocal axes of the conventional cell.", "The remaining notes are on the crystal's structure and ground state.", "The gap in r²SCAN is typically 20 to 30% too narrow, by our tests."], "values": {"r²SCAN_gap_without_the_coupling_eV": 2.42, "r²SCAN_gap_with_the_coupling_eV": 2.39, "valence_top_at": "near k = (0.71, 0.29, 0.29)", "conduction_bottom_at": "Γ", "valence_spin_splitting_meV": 59, "conduction_spin_splitting_meV": 0, "conduction_spin_splitting_coefficient_α_eV_Å": "under 0.05"}, "structure": {"cell": {"a": 8.183}, "sites": [["Hg", "12b", 0.3278, 0, 0.25], ["S", "8a", 0.2887, 0.2887, 0.2887], ["F", "8a", 0.033, 0.033, 0.033]], "relaxed_in": "r²SCAN", "starting_structure": "a measured one from the Crystallography Open Database"}, "ground_state": {"method": "r²SCAN", "program": "dft", "energy_above_hull_meV_per_atom": 0, "magnetic_order": "none"}, "notes_on_the_results": {"notes": ["Without the coupling, neither edge is a threefold level that lies clear of the other bands, so no split-off energy is given.", "Spins at the valence edge: the band's two branches lie 59 meV apart. The edge is a valley away from the k-points at which time reversal makes them meet, so it has no linear coefficient. Of such points the band comes nearest to the edge at N, 7.0 meV lower, near which its branches part by 2αk, with α of 0.17 eV Å roughly along [1 −1 0] and next to nothing across it.", "Spins at the conduction edge: the band's two branches lie within 1 meV of each other. Near Γ they have no splitting that is linear in k, or one with a coefficient under 0.05 eV Å."]}, "run_times": {"this_property": ["r²SCAN+SOC single point with band energies (14 atoms, 32 k-points, with a search for the band edges over many further k-points): 28 s on 16 vCPUs (AMD EPYC)."]}}